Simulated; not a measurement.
{"formula": "Y3Mg3RhZn2", "space_group": "P-62m", "property": "electric field gradients and quadrupole couplings", "method": {"name": "r²SCAN", "program": "dft", "known_error": "In our tests on 74 crystals, 83 quadrupole couplings of various elements lay typically 10% from the measured ones, and within 25% four times in five, though small ones can be far off."}, "notes": ["The gradients are for atoms at rest. Vzz is the tensor's principal value of largest size. A coupling is the size of eQVzz/h, for the isotope's tabulated quadrupole moment Q (Stone, IAEA, INDC(NDS)-0833, 2021)."], "caution": "Some of these results are doubtful; see the notes after them.", "structure": {"cell": {"a": 7.357, "c": 4.263}, "sites": [["Y", "3f", 0.4025, 0, 0], ["Mg", "3g", 0.7634, 0, 0.5], ["Rh", "1a", 0, 0, 0], ["Zn", "2d", "1/3", "2/3", 0.5]], "relaxed_in": "r²SCAN", "starting_structure": "a calculated one from the Open Quantum Materials Database"}, "values": {"sites": {"Y": {"Vzz_1e21_V_per_m2": -3.14, "asymmetry": 0.23}, "Mg": {"Vzz_1e21_V_per_m2": 0.7, "asymmetry": 0.25, "isotope": "25Mg", "quadrupole_coupling_size_MHz": 3.35, "highest_NQR_line_MHz": 0.994}, "Rh": {"Vzz_1e21_V_per_m2": null}, "Zn": {"Vzz_1e21_V_per_m2": -1.23, "asymmetry": 0.0, "Vzz_axis": "along c", "isotope": "67Zn", "quadrupole_coupling_size_MHz": 3.64, "highest_NQR_line_MHz": 1.09}}}, "ground_state": {"method": "r²SCAN", "program": "dft", "energy_above_hull_meV_per_atom": 43, "magnetic_order": "none"}, "notes_on_the_results": {"notes": ["In 10²¹ V/m², Vzz comes out as +0.38 (asymmetry 0.00) at Rh. That isn't given as a value, since it changes much with the k-points.", "At Y and Mg, a coarser mesh of k-points may change the gradient by up to a quarter, or by 0.04 × 10²¹ V/m² where it is small."]}, "run_times": {"this_property": ["r²SCAN single point with electric field gradients (9 atoms, 2,299 k-points): 16 s on 16 vCPUs (AMD EPYC).", "r²SCAN single point with electric field gradients (9 atoms, 1,215 k-points): 38 s on 4 vCPUs (AMD EPYC).", "Together these used 6.8 vCPU-minutes."]}}